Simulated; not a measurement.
{"formula": "Cr4Al13Si4", "space_group": "F-43m", "property": "surface energy and work function", "of": {"face": "(1 1 1)", "terminations": ["half a plane of Cr, with 3 Al at 0.20 Å beneath it as cut", "half a plane of Cr, with Al at 0.16 Å beneath it as cut"]}, "method": {"name": "r²SCAN on a slab", "program": "dft"}, "notes": ["Those differ slightly, which adds to the error of any difference between the runs, and can by itself fail a check.", "The cut leaves half of one plane on each side, and a face that ends in a whole plane can have very different values.", "The cut breaks 19.7 Al–Si (2.39 to 2.78 Å), 11.8 Al–Al (2.86 Å), 11.8 Cr–Al (2.45 to 2.74 Å), 2.9 Cr–Cr (2.82 Å) and 2.9 Cr–Si (2.37 Å) bonds per nm², for the two new faces together.", "The slab's two sides differ, so its energy and stress are their means, and any pair of numbers is in the order of the terminations.", "The slab is bare and stoichiometric. A learned potential (PET-OMat) chose its cut and starting positions, from which r²SCAN relaxed it, with its middle held.", "The remaining notes are on the crystal's structure and ground state.", "r²SCAN puts the magnetic metals Cr, Fe and Co too low in energy beside many of their compounds, so one that has been made can seem unstable, most of all where that element is among its competing phases.", "r²SCAN can give a metal moments that are too large, or that the real one lacks, and can choose the wrong order."], "caution": "Some of these results are doubtful; see the notes after them.", "structure": {"cell": {"a": 10.839}, "sites": [["Cr", "16e", 0.342, 0.342, 0.342], ["Al", "4a", 0, 0, 0], ["Al", "24f", 0.3095, 0, 0], ["Al", "24g", 0.5584, 0.25, 0.25], ["Si", "16e", 0.1275, 0.1275, 0.1275]], "relaxed_in": "r²SCAN", "starting_structure": "a calculated one from the Materials Project", "slab": {"atoms": 84, "thickness_A": 12.5, "surface_cell": {"a": 7.66, "b": 13.28, "gamma": 90.0}}}, "values": {"mean_surface_energy_J_per_m2": null, "work_function_eV": null}, "ground_state": {"method": "r²SCAN", "program": "dft", "energy_above_hull_meV_per_atom": 29, "magnetic_order": "ferromagnetic"}, "notes_on_the_results": {"notes": ["The slab, or the cell that it's set against, may not have kept the crystal's state of spins and orbitals. So its figures are unreliable, and none is given as a value."], "on_the_method": {"known_error": "None applies, since it gives no value."}}, "run_times": {"this_property": ["The learned potential PET-OMat, first guess at the structure, which DFT may not use (21 atoms): 7 s on 4 vCPUs (Intel Xeon).", "The learned potential PET-OMat, screening and relaxations of candidate slabs, 4 runs: from 51 s (at most 96 atoms, 1 face) to 4.0 min (at most 96 atoms, 4 faces) on 16 vCPUs (AMD EPYC), summing to 9.6 min.", "r²SCAN relaxation in a fixed cell, 4 runs (spin-polarised, cell with vacuum): from 7.9 min (42 atoms, 25 k-points, 5 steps) to 40 min (63 atoms, 20 k-points, 7 steps) on 16 vCPUs (AMD EPYC), summing to 82 min.", "r²SCAN relaxation in a fixed cell, 2 runs (spin-polarised, cell with vacuum): 31 min (63 atoms, 20 k-points, 4 steps) and 2.0 h (84 atoms, 15 k-points, 7 steps) on 32 vCPUs (AMD EPYC).", "r²SCAN single point, 9 runs (spin-polarised): from 76 s (21 atoms, 704 k-points) to 7.6 min (84 atoms, 40 k-points, cell with vacuum) on 16 vCPUs (AMD EPYC), summing to 26 min.", "r²SCAN relaxation in a fixed cell, with its SCF unconverged, 2 runs (spin-polarised, cell with vacuum): 28 min (63 atoms, 20 k-points) and 46 min (84 atoms, 15 k-points) on 16 vCPUs (AMD EPYC).", "r²SCAN single point (42 atoms, 440 k-points, spin-polarised): 63 min on 16 vCPUs (AMD EPYC).", "Together these used 150 vCPU-hours.", "These runs were for 6 cuts of its faces together."]}}